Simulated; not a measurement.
{"material": "amorphous Ga₀.₈Hf₀.₂O₁.₆ on 4H-SiC", "family": "amorphous insulators on GaN and silicon carbide", "design": {"channel": "4H-SiC", "host": "Ga", "guest": "Hf", "share": 0.2, "nitrogen": 0}, "what": "one periodic stack of amorphous Ga₀.₈Hf₀.₂O₁.₆ and 4H-SiC(0001), with two interfaces", "formula": "Ga32Hf8C120H24O76Si120", "method": "Quenched from the melt with the learned potential PET-MAD, and partly relaxed in r²SCAN with the channel's inner planes held. The barriers use this stack's line-up, HSE06 edges for the channel, and dielectric-dependent PBE0 edges for the vibrating glass. The channel is two mirrored halves, whose backs are capped with hydrogen and face each other across a gap.", "check_against_measurements": {"summary": "Barriers for holes were compared with 18 photoemission values from three groups, mostly of simple oxides on GaN. A change of insulator within one group's values was 0.63 eV off, against 1.03 eV for predicting no change, but among the metal oxides alone it was hardly better than predicting no change. Barriers for electrons failed the same check (1.6 eV off, no better than no change), and oxynitrides, the interface's own dipole and the other properties are unchecked.", "properties": {"barrier for holes": {"bar": "missed, with an error in a change of 0.63 eV, where 0.5 was allowed and predicting no change gives 1.03", "least_change_taken_as_resolved": "0.65 eV"}}, "failed": {"barrier for electrons": "an error in a change of 1.63 eV, against a bar of 0.50 and 1.60 for predicting no change"}}, "known_limit": "Against 12 measured cases on GaN and SiC, ten of this method's conduction edges were within about 0.8 eV, as often high as low. MgO's was about 3 eV too low, and that of an oxide of Al and Ti 1.5 eV too high. So a change in the barrier for electrons between insulators was no better than predicting none.", "caveats": ["By our own rule, a cell is partly crystallised if its cations' strongest Bragg peak is over half a perfect crystal's. Glassy ones have 0.15 to 0.4 of it, and some lie between.", "The hybrid's gaps of these glasses can miss those of real films by about 2 eV either way. Silica's is 9.9 eV against a measured 8.9 (Afanas'ev and Stesmans, 2000), and MgO's barriers on GaN are 2.3 eV for holes and 0.1 for electrons, against a measured 1.2 and 2.8 (Supardan and colleagues, 2019)."], "quench_ps": 13.8, "partly_crystallised": false, "strongest_bragg_peak_of_the_cations": 0.422, "barriers_ev": {"electrons": -0.397, "holes": 2.335}, "r2scan_gap_at_one_k_point_ev": 2.441, "largest_force_left_ev_angstrom": 0.062, "structure_from_learned_potential": {"lattice_angstrom": [[9.228, 5.328, 0.0], [-9.228, 5.328, 0.0], [0.0, 0.0, 44.85]], "sites_fractional": [["Si", 0.0025, 0.5056, 0.6098], ["Si", 0.1657, 0.837, 0.6099], ["Si", 0.998, 0.0032, 0.6097], ["Si", 0.1645, 0.3355, 0.6114], ["Si", 0.3329, 0.6716, 0.6106], ["Si", 0.3341, 0.1737, 0.6118], ["Si", 0.5013, 0.5031, 0.6131], ["Si", 0.6662, 0.8408, 0.6122], ["Si", 0.5016, 0.0036, 0.6122], ["Si", 0.6663, 0.339, 0.6118], ["Si", 0.8329, 0.6697, 0.6104], ["Si", 0.8356, 0.1726, 0.6111], ["C", 0.1678, 0.6711, 0.5961], ["C", 0.3344, 0.0054, 0.598], ["C", 0.1662, 0.1691, 0.597], ["C", 0.334, 0.5035, 0.5982], ["C", 0.5003, 0.8366, 0.597], ["C", 0.5005, 0.3372, 0.5973], ["C", 0.6664, 0.672, 0.5983], ["C", 0.8322, 0.0036, 0.5967], ["C", 0.6674, 0.1718, 0.598], ["C", 0.8332, 0.5029, 0.5969], ["C", 0.9987, 0.8364, 0.5965], ["C", 0.0006, 0.3381, 0.5967], ["Si", 0.167, 0.6673, 0.5544], ["Si", 0.3339, 0.0013, 0.5554], ["Si", 0.1668, 0.1671, 0.555], ["Si", 0.3336, 0.5005, 0.5556], ["Si", 0.5002, 0.8339, 0.5551], ["Si", 0.5, 0.3339, 0.5553], ["Si", 0.6662, 0.6676, 0.5556], ["Si", 0.8327, 0.0003, 0.5549], ["Si", 0.6666, 0.1676, 0.5555], ["Si", 0.8329, 0.5001, 0.5549], ["Si", 0.9996, 0.8337, 0.5546], ["Si", 0.0001, 0.334, 0.5548], ["C", 0.1667, 0.5, 0.541], ["C", 0.3333, 0.8333, 0.541], ["C", 0.1667, 1.0, 0.541], ["C", 0.3333, 0.3333, 0.541], ["C", 0.5, 0.6667, 0.541], ["C", 0.5, 0.1667, 0.541], ["C", 0.6667, 0.5, 0.541], ["C", 0.8333, 0.8333, 0.541], ["C", 0.6667, 1.0, 0.541], ["C", 0.8333, 0.3333, 0.541], ["C", 0.0, 0.6667, 0.541], ["C", 0.0, 0.1667, 0.541], ["Si", 0.1667, 0.5, 0.4987], ["Si", 0.3333, 0.8333, 0.4987], ["Si", 0.1667, 1.0, 0.4987], ["Si", 0.3333, 0.3333, 0.4987], ["Si", 0.5, 0.6667, 0.4987], ["Si", 0.5, 0.1667, 0.4987], ["Si", 0.6667, 0.5, 0.4987], ["Si", 0.8333, 0.8333, 0.4987], ["Si", 0.6667, 1.0, 0.4987], ["Si", 0.8333, 0.3333, 0.4987], ["Si", 0.0, 0.6667, 0.4987], ["Si", 0.0, 0.1667, 0.4987], ["C", 0.1667, 0.6667, 0.4847], ["C", 0.3333, 0.0, 0.4847], ["C", 0.1667, 0.1667, 0.4847], ["C", 0.3333, 0.5, 0.4847], ["C", 0.5, 0.8333, 0.4847], ["C", 0.5, 0.3333, 0.4847], ["C", 0.6667, 0.6667, 0.4847], ["C", 0.8333, 0.0, 0.4847], ["C", 0.6667, 0.1667, 0.4847], ["C", 0.8333, 0.5, 0.4847], ["C", 0.0, 0.8333, 0.4847], ["C", 0.0, 0.3333, 0.4847], ["Si", 0.1667, 0.6667, 0.4426], ["Si", 0.3333, 0.0, 0.4426], ["Si", 0.1667, 0.1667, 0.4426], ["Si", 0.3333, 0.5, 0.4426], ["Si", 0.5, 0.8333, 0.4426], ["Si", 0.5, 0.3333, 0.4426], ["Si", 0.6667, 0.6667, 0.4426], ["Si", 0.8333, 0.0, 0.4426], ["Si", 0.6667, 0.1667, 0.4426], ["Si", 0.8333, 0.5, 0.4426], ["Si", 0.0, 0.8333, 0.4426], ["Si", 0.0, 0.3333, 0.4426], ["C", 1.0, 0.5, 0.4287], ["C", 0.1667, 0.8333, 0.4287], ["C", 0.0, 0.0, 0.4287], ["C", 0.1667, 0.3333, 0.4287], ["C", 0.3333, 0.6667, 0.4287], ["C", 0.3333, 0.1667, 0.4287], ["C", 0.5, 0.5, 0.4287], ["C", 0.6667, 0.8333, 0.4287], ["C", 0.5, 1.0, 0.4287], ["C", 0.6667, 0.3333, 0.4287], ["C", 0.8333, 0.6667, 0.4287], ["C", 0.8333, 0.1667, 0.4287], ["Si", 1.0, 0.5, 0.3865], ["Si", 0.1667, 0.8333, 0.3865], ["Si", 0.0, 0.0, 0.3865], ["Si", 0.1667, 0.3333, 0.3865], ["Si", 0.3333, 0.6667, 0.3865], ["Si", 0.3333, 0.1667, 0.3865], ["Si", 0.5, 0.5, 0.3865], ["Si", 0.6667, 0.8333, 0.3865], ["Si", 0.5, 1.0, 0.3865], ["Si", 0.6667, 0.3333, 0.3865], ["Si", 0.8333, 0.6667, 0.3865], ["Si", 0.8333, 0.1667, 0.3865], ["C", 0.1667, 0.6667, 0.3724], ["C", 0.3333, 0.0, 0.3724], ["C", 0.1667, 0.1667, 0.3724], ["C", 0.3333, 0.5, 0.3724], ["C", 0.5, 0.8333, 0.3724], ["C", 0.5, 0.3333, 0.3724], ["C", 0.6667, 0.6667, 0.3724], ["C", 0.8333, 0.0, 0.3724], ["C", 0.6667, 0.1667, 0.3724], ["C", 0.8333, 0.5, 0.3724], ["C", 0.0, 0.8333, 0.3724], ["C", 0.0, 0.3333, 0.3724], ["H", 0.1667, 0.6667, 0.3485], ["H", 0.3333, 0.0, 0.3485], ["H", 0.1667, 0.1667, 0.3485], ["H", 0.3333, 0.5, 0.3485], ["H", 0.5, 0.8333, 0.3485], ["H", 0.5, 0.3333, 0.3485], ["H", 0.6667, 0.6667, 0.3485], ["H", 0.8333, 0.0, 0.3485], ["H", 0.6667, 0.1667, 0.3485], ["H", 0.8333, 0.5, 0.3485], ["H", 0.0, 0.8333, 0.3485], ["H", 0.0, 0.3333, 0.3485], ["Si", 0.9962, 0.4985, 0.0002], ["Si", 0.1657, 0.8321, 0.9996], ["Si", 0.9965, 0.9968, 0.9992], ["Si", 0.1642, 0.3294, 0.0002], ["Si", 0.3313, 0.6643, 0.0004], ["Si", 0.3351, 0.1685, 0.0005], ["Si", 0.4976, 0.5011, 0.9995], ["Si", 0.6637, 0.8315, 0.9998], ["Si", 0.5, 0.9985, 0.0014], ["Si", 0.6679, 0.3336, 0.9998], ["Si", 0.8331, 0.6708, 0.9982], ["Si", 0.8293, 0.162, 0.0007], ["C", 0.1648, 0.6645, 0.0141], ["C", 0.3331, 0.0003, 0.0137], ["C", 0.1652, 0.1635, 0.0138], ["C", 0.3304, 0.4975, 0.0141], ["C", 0.4981, 0.831, 0.0143], ["C", 0.5016, 0.3357, 0.0136], ["C", 0.6644, 0.6661, 0.0134], ["C", 0.8307, 0.997, 0.0142], ["C", 0.6662, 0.1669, 0.0147], ["C", 0.8315, 0.5015, 0.0133], ["C", 0.9999, 0.8337, 0.0136], ["C", 0.9972, 0.3308, 0.0135], ["Si", 0.1663, 0.6663, 0.0561], ["Si", 0.333, 0.0, 0.0561], ["Si", 0.1663, 0.1657, 0.056], ["Si", 0.3328, 0.4995, 0.0561], ["Si", 0.4998, 0.8328, 0.0563], ["Si", 0.5006, 0.3342, 0.056], ["Si", 0.6664, 0.6665, 0.0557], ["Si", 0.8328, 0.9991, 0.0561], ["Si", 0.6668, 0.1669, 0.0564], ["Si", 0.8329, 0.5006, 0.0557], ["Si", 0.9999, 0.8335, 0.0557], ["Si", 0.9996, 0.333, 0.056], ["C", 0.1667, 0.5, 0.0701], ["C", 0.3333, 0.8333, 0.0701], ["C", 0.1667, 1.0, 0.0701], ["C", 0.3333, 0.3333, 0.0701], ["C", 0.5, 0.6667, 0.0701], ["C", 0.5, 0.1667, 0.0701], ["C", 0.6667, 0.5, 0.0701], ["C", 0.8333, 0.8333, 0.0701], ["C", 0.6667, 1.0, 0.0701], ["C", 0.8333, 0.3333, 0.0701], ["C", 0.0, 0.6667, 0.0701], ["C", 0.0, 0.1667, 0.0701], ["Si", 0.1667, 0.5, 0.1123], ["Si", 0.3333, 0.8333, 0.1123], ["Si", 0.1667, 1.0, 0.1123], ["Si", 0.3333, 0.3333, 0.1123], ["Si", 0.5, 0.6667, 0.1123], ["Si", 0.5, 0.1667, 0.1123], ["Si", 0.6667, 0.5, 0.1123], ["Si", 0.8333, 0.8333, 0.1123], ["Si", 0.6667, 1.0, 0.1123], ["Si", 0.8333, 0.3333, 0.1123], ["Si", 0.0, 0.6667, 0.1123], ["Si", 0.0, 0.1667, 0.1123], ["C", 0.1667, 0.6667, 0.1263], ["C", 0.3333, 0.0, 0.1263], ["C", 0.1667, 0.1667, 0.1263], ["C", 0.3333, 0.5, 0.1263], ["C", 0.5, 0.8333, 0.1263], ["C", 0.5, 0.3333, 0.1263], ["C", 0.6667, 0.6667, 0.1263], ["C", 0.8333, 0.0, 0.1263], ["C", 0.6667, 0.1667, 0.1263], ["C", 0.8333, 0.5, 0.1263], ["C", 0.0, 0.8333, 0.1263], ["C", 0.0, 0.3333, 0.1263], ["Si", 0.1667, 0.6667, 0.1684], ["Si", 0.3333, 0.0, 0.1684], ["Si", 0.1667, 0.1667, 0.1684], ["Si", 0.3333, 0.5, 0.1684], ["Si", 0.5, 0.8333, 0.1684], ["Si", 0.5, 0.3333, 0.1684], ["Si", 0.6667, 0.6667, 0.1684], ["Si", 0.8333, 0.0, 0.1684], ["Si", 0.6667, 0.1667, 0.1684], ["Si", 0.8333, 0.5, 0.1684], ["Si", 0.0, 0.8333, 0.1684], ["Si", 0.0, 0.3333, 0.1684], ["C", 1.0, 0.5, 0.1823], ["C", 0.1667, 0.8333, 0.1823], ["C", 0.0, 0.0, 0.1823], ["C", 0.1667, 0.3333, 0.1823], ["C", 0.3333, 0.6667, 0.1823], ["C", 0.3333, 0.1667, 0.1823], ["C", 0.5, 0.5, 0.1823], ["C", 0.6667, 0.8333, 0.1823], ["C", 0.5, 1.0, 0.1823], ["C", 0.6667, 0.3333, 0.1823], ["C", 0.8333, 0.6667, 0.1823], ["C", 0.8333, 0.1667, 0.1823], ["Si", 1.0, 0.5, 0.2246], ["Si", 0.1667, 0.8333, 0.2246], ["Si", 0.0, 0.0, 0.2246], ["Si", 0.1667, 0.3333, 0.2246], ["Si", 0.3333, 0.6667, 0.2246], ["Si", 0.3333, 0.1667, 0.2246], ["Si", 0.5, 0.5, 0.2246], ["Si", 0.6667, 0.8333, 0.2246], ["Si", 0.5, 1.0, 0.2246], ["Si", 0.6667, 0.3333, 0.2246], ["Si", 0.8333, 0.6667, 0.2246], ["Si", 0.8333, 0.1667, 0.2246], ["C", 0.1667, 0.6667, 0.2386], ["C", 0.3333, 0.0, 0.2386], ["C", 0.1667, 0.1667, 0.2386], ["C", 0.3333, 0.5, 0.2386], ["C", 0.5, 0.8333, 0.2386], ["C", 0.5, 0.3333, 0.2386], ["C", 0.6667, 0.6667, 0.2386], ["C", 0.8333, 0.0, 0.2386], ["C", 0.6667, 0.1667, 0.2386], ["C", 0.8333, 0.5, 0.2386], ["C", 0.0, 0.8333, 0.2386], ["C", 0.0, 0.3333, 0.2386], ["H", 0.1667, 0.6667, 0.2625], ["H", 0.3333, 0.0, 0.2625], ["H", 0.1667, 0.1667, 0.2625], ["H", 0.3333, 0.5, 0.2625], ["H", 0.5, 0.8333, 0.2625], ["H", 0.5, 0.3333, 0.2625], ["H", 0.6667, 0.6667, 0.2625], ["H", 0.8333, 0.0, 0.2625], ["H", 0.6667, 0.1667, 0.2625], ["H", 0.8333, 0.5, 0.2625], ["H", 0.0, 0.8333, 0.2625], ["H", 0.0, 0.3333, 0.2625], ["O", 0.653, 0.1591, 0.9178], ["Hf", 0.3326, 0.3347, 0.9332], ["Ga", 0.6779, 0.2139, 0.7096], ["Ga", 0.5102, 0.834, 0.8748], ["Ga", 0.0868, 0.0402, 0.7251], ["O", 0.6593, 0.6648, 0.9137], ["O", 0.6686, 0.3204, 0.9628], ["O", 0.6896, 0.0514, 0.7025], ["O", 0.8353, 0.8406, 0.6945], ["O", 0.1557, 0.0032, 0.6893], ["O", 0.8327, 0.9971, 0.9163], ["O", 0.8339, 0.6475, 0.8606], ["O", 0.2716, 0.0976, 0.8657], ["O", 0.2081, 0.3723, 0.8551], ["O", 0.1708, 0.8235, 0.9636], ["Ga", 0.8175, 0.3255, 0.7823], ["O", 0.6168, 0.4962, 0.707], ["O", 0.6567, 0.7237, 0.7477], ["Ga", 0.6591, 0.9953, 0.9374], ["O", 0.6497, 0.3073, 0.8632], ["O", 0.8277, 0.4007, 0.7021], ["O", 0.3523, 0.0331, 0.9152], ["O", 0.3344, 0.8518, 0.694], ["Ga", 0.4973, 0.1494, 0.9431], ["Ga", 0.4915, 0.3552, 0.6753], ["O", 0.3352, 0.1931, 0.6487], ["O", 0.9946, 0.5021, 0.9634], ["O", 0.1561, 0.736, 0.7517], ["O", 0.131, 0.3138, 0.7978], ["Ga", 0.4942, 0.5807, 0.768], ["Ga", 0.484, 0.8434, 0.6712], ["O", 0.3507, 0.6615, 0.8612], ["O", 0.9971, 0.8412, 0.9068], ["Ga", 0.3143, 0.5161, 0.7047], ["O", 0.1483, 0.1693, 0.9152], ["O", 0.4886, 0.6927, 0.6955], ["Hf", 0.9834, 0.8415, 0.8357], ["O", 0.117, 0.7905, 0.8603], ["Ga", 0.8459, 0.5036, 0.6671], ["O", 0.161, 0.5508, 0.7008], ["Ga", 0.8242, 0.3494, 0.9337], ["O", 0.3272, 0.6867, 0.6474], ["Ga", 0.3829, 0.5216, 0.841], ["O", 0.5116, 0.0041, 0.9649], ["O", 0.5114, 0.5014, 0.649], ["Hf", 0.1888, 0.5049, 0.7831], ["Ga", 0.6621, 0.4388, 0.7435], ["O", 0.322, 0.3473, 0.6959], ["Ga", 0.8446, 0.0287, 0.874], ["O", 0.0084, 0.5209, 0.6465], ["Ga", 0.1742, 0.6882, 0.6707], ["O", 0.833, 0.6863, 0.9627], ["O", 0.9796, 0.319, 0.9211], ["Ga", 0.0336, 0.2261, 0.8315], ["O", 0.8416, 0.6678, 0.6474], ["O", 0.3286, 0.6623, 0.9633], ["O", 0.5132, 0.8332, 0.9158], ["O", 0.5748, 0.4669, 0.7778], ["Ga", 0.1658, 0.6657, 0.9468], ["O", 0.8234, 0.1506, 0.9638], ["O", 0.1362, 0.8997, 0.8065], ["O", 0.1484, 0.8265, 0.6462], ["Ga", 0.162, 0.8945, 0.7674], ["Ga", 0.9905, 0.1592, 0.9397], ["O", 0.4795, 0.5034, 0.9628], ["Ga", 0.823, 0.3425, 0.845], ["O", 0.326, 0.526, 0.747], ["O", 0.2638, 0.0487, 0.7412], ["O", 0.1845, 0.641, 0.8111], ["O", 0.4047, 0.586, 0.8023], ["Ga", 0.9908, 0.8346, 0.6697], ["O", 0.9312, 0.2269, 0.8667], ["Hf", 0.0129, 0.5723, 0.7286], ["O", 0.9895, 0.4883, 0.8637], ["Ga", 0.171, 0.0127, 0.9013], ["O", 0.5491, 0.5059, 0.8466], ["O", 0.1529, 0.3233, 0.6472], ["O", 0.8446, 0.1695, 0.6472], ["O", 0.6779, 0.2736, 0.7514], ["Hf", 0.1183, 0.437, 0.8882], ["Ga", 0.6822, 0.5305, 0.8158], ["Hf", 0.6604, 0.5068, 0.8877], ["O", 0.3287, 0.5011, 0.9137], ["O", 0.9808, 0.9955, 0.9626], ["Ga", 0.986, 0.6455, 0.8871], ["O", 0.8472, 0.5986, 0.7487], ["Ga", 0.256, 0.7619, 0.8423], ["O", 0.6652, 0.8615, 0.6493], ["Hf", 0.8303, 0.0297, 0.6775], ["O", 0.7843, 0.436, 0.8108], ["O", 0.6806, 0.8907, 0.858], ["Hf", 0.4582, 0.1262, 0.8763], ["Ga", 0.3328, 0.0178, 0.7032], ["O", 0.1617, 0.3103, 0.9639], ["O", 0.8494, 0.2357, 0.8143], ["O", 0.4875, 0.3266, 0.908], ["Ga", 0.655, 0.6893, 0.7049], ["O", 0.9931, 0.9171, 0.7558], ["O", 0.5055, 0.9988, 0.648], ["Ga", 0.8276, 0.7499, 0.7642], ["O", 0.9792, 0.0264, 0.8449], ["O", 0.9904, 0.4273, 0.761], ["Ga", 0.4945, 0.665, 0.935], ["O", 0.8127, 0.7271, 0.8052], ["O", 0.6716, 0.3598, 0.6489], ["Ga", 0.1785, 0.1998, 0.6712], ["O", 0.1383, 0.6294, 0.9077], ["O", 0.0223, 0.1413, 0.702], ["O", 0.8226, 0.4974, 0.9105], ["O", 0.6536, 0.8304, 0.9626], ["O", 0.0011, 0.6816, 0.6912], ["O", 0.5004, 0.1985, 0.6988], ["Ga", 0.8459, 0.816, 0.9336], ["O", 0.3572, 0.1864, 0.9637], ["O", 0.4261, 0.9375, 0.857], ["O", 0.9904, 0.9973, 0.647]]}, "structure_after_r2scan": {"lattice_angstrom": [[9.228, 5.328, 0.0], [-9.228, 5.328, 0.0], [0.0, 0.0, 44.85]], "sites_fractional": [["Si", 0.0024, 0.5024, 0.6097], ["Si", 0.1658, 0.8339, 0.6099], ["Si", 0.9986, 0.0004, 0.6097], ["Si", 0.1649, 0.3326, 0.6116], ["Si", 0.3329, 0.6686, 0.6103], ["Si", 0.3343, 0.1707, 0.6115], ["Si", 0.5014, 0.5004, 0.613], ["Si", 0.6663, 0.8377, 0.6119], ["Si", 0.5012, 0.0006, 0.6123], ["Si", 0.6661, 0.336, 0.6115], ["Si", 0.8331, 0.6667, 0.6104], ["Si", 0.8357, 0.1693, 0.6113], ["C", 0.1677, 0.6684, 0.5961], ["C", 0.3343, 0.0026, 0.5981], ["C", 0.1664, 0.1666, 0.597], ["C", 0.3339, 0.5007, 0.5983], ["C", 0.5003, 0.8343, 0.597], ["C", 0.5005, 0.3347, 0.5972], ["C", 0.6667, 0.6695, 0.5984], ["C", 0.8328, 0.0013, 0.5969], ["C", 0.6674, 0.1691, 0.5982], ["C", 0.8333, 0.5004, 0.5968], ["C", 0.999, 0.8339, 0.5965], ["C", 0.0007, 0.3353, 0.5969], ["Si", 0.167, 0.6668, 0.5545], ["Si", 0.3338, 0.0008, 0.5554], ["Si", 0.1667, 0.1666, 0.555], ["Si", 0.3336, 0.5, 0.5556], ["Si", 0.5002, 0.8334, 0.5551], ["Si", 0.5, 0.3334, 0.5552], ["Si", 0.6663, 0.6673, 0.5555], ["Si", 0.8328, 0.9999, 0.5549], ["Si", 0.6667, 0.1672, 0.5555], ["Si", 0.8329, 0.4996, 0.5548], ["Si", 0.9996, 0.8334, 0.5546], ["Si", 0.0001, 0.3335, 0.5549], ["C", 0.1667, 0.5, 0.541], ["C", 0.3333, 0.8333, 0.541], ["C", 0.1667, 1.0, 0.541], ["C", 0.3333, 0.3333, 0.541], ["C", 0.5, 0.6667, 0.541], ["C", 0.5, 0.1667, 0.541], ["C", 0.6667, 0.5, 0.541], ["C", 0.8333, 0.8333, 0.541], ["C", 0.6667, 1.0, 0.541], ["C", 0.8333, 0.3333, 0.541], ["C", 0.0, 0.6667, 0.541], ["C", 0.0, 0.1667, 0.541], ["Si", 0.1667, 0.5, 0.4987], ["Si", 0.3333, 0.8333, 0.4987], ["Si", 0.1667, 1.0, 0.4987], ["Si", 0.3333, 0.3333, 0.4987], ["Si", 0.5, 0.6667, 0.4987], ["Si", 0.5, 0.1667, 0.4987], ["Si", 0.6667, 0.5, 0.4987], ["Si", 0.8333, 0.8333, 0.4987], ["Si", 0.6667, 1.0, 0.4987], ["Si", 0.8333, 0.3333, 0.4987], ["Si", 0.0, 0.6667, 0.4987], ["Si", 0.0, 0.1667, 0.4987], ["C", 0.1667, 0.6667, 0.4847], ["C", 0.3333, 0.0, 0.4847], ["C", 0.1667, 0.1667, 0.4847], ["C", 0.3333, 0.5, 0.4847], ["C", 0.5, 0.8333, 0.4847], ["C", 0.5, 0.3333, 0.4847], ["C", 0.6667, 0.6667, 0.4847], ["C", 0.8333, 0.0, 0.4847], ["C", 0.6667, 0.1667, 0.4847], ["C", 0.8333, 0.5, 0.4847], ["C", 0.0, 0.8333, 0.4847], ["C", 0.0, 0.3333, 0.4847], ["Si", 0.1667, 0.6667, 0.4426], ["Si", 0.3333, 0.0, 0.4426], ["Si", 0.1667, 0.1667, 0.4426], ["Si", 0.3333, 0.5, 0.4426], ["Si", 0.5, 0.8333, 0.4426], ["Si", 0.5, 0.3333, 0.4426], ["Si", 0.6667, 0.6667, 0.4426], ["Si", 0.8333, 0.0, 0.4426], ["Si", 0.6667, 0.1667, 0.4426], ["Si", 0.8333, 0.5, 0.4426], ["Si", 0.0, 0.8333, 0.4426], ["Si", 0.0, 0.3333, 0.4426], ["C", 1.0, 0.5, 0.4287], ["C", 0.1667, 0.8333, 0.4287], ["C", 0.0, 0.0, 0.4287], ["C", 0.1667, 0.3333, 0.4287], ["C", 0.3333, 0.6667, 0.4287], ["C", 0.3333, 0.1667, 0.4287], ["C", 0.5, 0.5, 0.4287], ["C", 0.6667, 0.8333, 0.4287], ["C", 0.5, 1.0, 0.4287], ["C", 0.6667, 0.3333, 0.4287], ["C", 0.8333, 0.6667, 0.4287], ["C", 0.8333, 0.1667, 0.4287], ["Si", 1.0, 0.5, 0.3865], ["Si", 0.1667, 0.8333, 0.3865], ["Si", 0.0, 0.0, 0.3865], ["Si", 0.1667, 0.3333, 0.3865], ["Si", 0.3333, 0.6667, 0.3865], ["Si", 0.3333, 0.1667, 0.3865], ["Si", 0.5, 0.5, 0.3865], ["Si", 0.6667, 0.8333, 0.3865], ["Si", 0.5, 1.0, 0.3865], ["Si", 0.6667, 0.3333, 0.3865], ["Si", 0.8333, 0.6667, 0.3865], ["Si", 0.8333, 0.1667, 0.3865], ["C", 0.1667, 0.6667, 0.3724], ["C", 0.3333, 0.0, 0.3724], ["C", 0.1667, 0.1667, 0.3724], ["C", 0.3333, 0.5, 0.3724], ["C", 0.5, 0.8333, 0.3724], ["C", 0.5, 0.3333, 0.3724], ["C", 0.6667, 0.6667, 0.3724], ["C", 0.8333, 0.0, 0.3724], ["C", 0.6667, 0.1667, 0.3724], ["C", 0.8333, 0.5, 0.3724], ["C", 0.0, 0.8333, 0.3724], ["C", 0.0, 0.3333, 0.3724], ["H", 0.1667, 0.6667, 0.3485], ["H", 0.3333, 0.0, 0.3485], ["H", 0.1667, 0.1667, 0.3485], ["H", 0.3333, 0.5, 0.3485], ["H", 0.5, 0.8333, 0.3485], ["H", 0.5, 0.3333, 0.3485], ["H", 0.6667, 0.6667, 0.3485], ["H", 0.8333, 0.0, 0.3485], ["H", 0.6667, 0.1667, 0.3485], ["H", 0.8333, 0.5, 0.3485], ["H", 0.0, 0.8333, 0.3485], ["H", 0.0, 0.3333, 0.3485], ["Si", 0.9972, 0.4973, 0.0001], ["Si", 0.1662, 0.8306, 0.9994], ["Si", 0.9977, 0.9959, 0.9993], ["Si", 0.1656, 0.3285, 0.0001], ["Si", 0.3323, 0.6635, 0.0004], ["Si", 0.3363, 0.1673, 0.0005], ["Si", 0.4987, 0.5004, 0.9997], ["Si", 0.6644, 0.8305, 0.9999], ["Si", 0.5009, 0.9972, 0.0013], ["Si", 0.6688, 0.3322, 0.9998], ["Si", 0.8339, 0.6697, 0.9981], ["Si", 0.8305, 0.1614, 0.0007], ["C", 0.1655, 0.6635, 0.0139], ["C", 0.3336, 0.9989, 0.0135], ["C", 0.1664, 0.1628, 0.0137], ["C", 0.3314, 0.4969, 0.014], ["C", 0.4988, 0.8302, 0.0142], ["C", 0.5025, 0.3349, 0.0135], ["C", 0.6656, 0.6654, 0.0134], ["C", 0.8316, 0.9964, 0.014], ["C", 0.6669, 0.1655, 0.0146], ["C", 0.8325, 0.5007, 0.013], ["C", 0.0008, 0.8327, 0.0135], ["C", 0.9985, 0.3301, 0.0133], ["Si", 0.1663, 0.6659, 0.056], ["Si", 0.333, 0.9997, 0.0559], ["Si", 0.1665, 0.1654, 0.0559], ["Si", 0.3328, 0.4994, 0.0561], ["Si", 0.4998, 0.8326, 0.0563], ["Si", 0.5009, 0.3341, 0.0559], ["Si", 0.6665, 0.6664, 0.0557], ["Si", 0.8328, 0.999, 0.0561], ["Si", 0.6669, 0.1667, 0.0564], ["Si", 0.8329, 0.5004, 0.0556], ["Si", 0.0001, 0.8333, 0.0557], ["Si", 0.9997, 0.3327, 0.0559], ["C", 0.1667, 0.5, 0.0701], ["C", 0.3333, 0.8333, 0.0701], ["C", 0.1667, 1.0, 0.0701], ["C", 0.3333, 0.3333, 0.0701], ["C", 0.5, 0.6667, 0.0701], ["C", 0.5, 0.1667, 0.0701], ["C", 0.6667, 0.5, 0.0701], ["C", 0.8333, 0.8333, 0.0701], ["C", 0.6667, 1.0, 0.0701], ["C", 0.8333, 0.3333, 0.0701], ["C", 0.0, 0.6667, 0.0701], ["C", 0.0, 0.1667, 0.0701], ["Si", 0.1667, 0.5, 0.1123], ["Si", 0.3333, 0.8333, 0.1123], ["Si", 0.1667, 1.0, 0.1123], ["Si", 0.3333, 0.3333, 0.1123], ["Si", 0.5, 0.6667, 0.1123], ["Si", 0.5, 0.1667, 0.1123], ["Si", 0.6667, 0.5, 0.1123], ["Si", 0.8333, 0.8333, 0.1123], ["Si", 0.6667, 1.0, 0.1123], ["Si", 0.8333, 0.3333, 0.1123], ["Si", 0.0, 0.6667, 0.1123], ["Si", 0.0, 0.1667, 0.1123], ["C", 0.1667, 0.6667, 0.1263], ["C", 0.3333, 0.0, 0.1263], ["C", 0.1667, 0.1667, 0.1263], ["C", 0.3333, 0.5, 0.1263], ["C", 0.5, 0.8333, 0.1263], ["C", 0.5, 0.3333, 0.1263], ["C", 0.6667, 0.6667, 0.1263], ["C", 0.8333, 0.0, 0.1263], ["C", 0.6667, 0.1667, 0.1263], ["C", 0.8333, 0.5, 0.1263], ["C", 0.0, 0.8333, 0.1263], ["C", 0.0, 0.3333, 0.1263], ["Si", 0.1667, 0.6667, 0.1684], ["Si", 0.3333, 0.0, 0.1684], ["Si", 0.1667, 0.1667, 0.1684], ["Si", 0.3333, 0.5, 0.1684], ["Si", 0.5, 0.8333, 0.1684], ["Si", 0.5, 0.3333, 0.1684], ["Si", 0.6667, 0.6667, 0.1684], ["Si", 0.8333, 0.0, 0.1684], ["Si", 0.6667, 0.1667, 0.1684], ["Si", 0.8333, 0.5, 0.1684], ["Si", 0.0, 0.8333, 0.1684], ["Si", 0.0, 0.3333, 0.1684], ["C", 1.0, 0.5, 0.1823], ["C", 0.1667, 0.8333, 0.1823], ["C", 0.0, 0.0, 0.1823], ["C", 0.1667, 0.3333, 0.1823], ["C", 0.3333, 0.6667, 0.1823], ["C", 0.3333, 0.1667, 0.1823], ["C", 0.5, 0.5, 0.1823], ["C", 0.6667, 0.8333, 0.1823], ["C", 0.5, 1.0, 0.1823], ["C", 0.6667, 0.3333, 0.1823], ["C", 0.8333, 0.6667, 0.1823], ["C", 0.8333, 0.1667, 0.1823], ["Si", 1.0, 0.5, 0.2246], ["Si", 0.1667, 0.8333, 0.2246], ["Si", 0.0, 0.0, 0.2246], ["Si", 0.1667, 0.3333, 0.2246], ["Si", 0.3333, 0.6667, 0.2246], ["Si", 0.3333, 0.1667, 0.2246], ["Si", 0.5, 0.5, 0.2246], ["Si", 0.6667, 0.8333, 0.2246], ["Si", 0.5, 1.0, 0.2246], ["Si", 0.6667, 0.3333, 0.2246], ["Si", 0.8333, 0.6667, 0.2246], ["Si", 0.8333, 0.1667, 0.2246], ["C", 0.1667, 0.6667, 0.2386], ["C", 0.3333, 0.0, 0.2386], ["C", 0.1667, 0.1667, 0.2386], ["C", 0.3333, 0.5, 0.2386], ["C", 0.5, 0.8333, 0.2386], ["C", 0.5, 0.3333, 0.2386], ["C", 0.6667, 0.6667, 0.2386], ["C", 0.8333, 0.0, 0.2386], ["C", 0.6667, 0.1667, 0.2386], ["C", 0.8333, 0.5, 0.2386], ["C", 0.0, 0.8333, 0.2386], ["C", 0.0, 0.3333, 0.2386], ["H", 0.1667, 0.6667, 0.2625], ["H", 0.3333, 0.0, 0.2625], ["H", 0.1667, 0.1667, 0.2625], ["H", 0.3333, 0.5, 0.2625], ["H", 0.5, 0.8333, 0.2625], ["H", 0.5, 0.3333, 0.2625], ["H", 0.6667, 0.6667, 0.2625], ["H", 0.8333, 0.0, 0.2625], ["H", 0.6667, 0.1667, 0.2625], ["H", 0.8333, 0.5, 0.2625], ["H", 0.0, 0.8333, 0.2625], ["H", 0.0, 0.3333, 0.2625], ["O", 0.6533, 0.1549, 0.9174], ["Hf", 0.3369, 0.3324, 0.9335], ["Ga", 0.6795, 0.2048, 0.7094], ["Ga", 0.5199, 0.831, 0.8747], ["Ga", 0.094, 0.0331, 0.7251], ["O", 0.6639, 0.6623, 0.9136], ["O", 0.6709, 0.3183, 0.9627], ["O", 0.6909, 0.0426, 0.7024], ["O", 0.8366, 0.8333, 0.694], ["O", 0.1602, 0.9966, 0.6891], ["O", 0.837, 0.9957, 0.9164], ["O", 0.8401, 0.6412, 0.8604], ["O", 0.2808, 0.0955, 0.8657], ["O", 0.217, 0.3693, 0.8553], ["O", 0.17, 0.8199, 0.9633], ["Ga", 0.8206, 0.317, 0.7824], ["O", 0.6217, 0.4887, 0.7064], ["O", 0.6604, 0.7141, 0.7472], ["Ga", 0.6612, 0.9929, 0.9377], ["O", 0.6555, 0.3036, 0.8629], ["O", 0.8297, 0.3912, 0.7015], ["O", 0.3547, 0.0316, 0.9156], ["O", 0.3356, 0.8422, 0.6939], ["Ga", 0.5003, 0.1483, 0.9432], ["Ga", 0.4947, 0.3492, 0.6744], ["O", 0.3365, 0.1894, 0.6485], ["O", 0.996, 0.4995, 0.9632], ["O", 0.1609, 0.7183, 0.7522], ["O", 0.1358, 0.3183, 0.7983], ["Ga", 0.4977, 0.5723, 0.7676], ["Ga", 0.4858, 0.8369, 0.6707], ["O", 0.3602, 0.6589, 0.8611], ["O", 0.0001, 0.8423, 0.906], ["Ga", 0.3178, 0.5096, 0.7043], ["O", 0.1528, 0.1698, 0.9147], ["O", 0.4913, 0.6858, 0.6952], ["Hf", 0.9889, 0.8359, 0.8356], ["O", 0.1234, 0.7863, 0.8603], ["Ga", 0.846, 0.4983, 0.6671], ["O", 0.1628, 0.5414, 0.7003], ["Ga", 0.83, 0.3479, 0.9345], ["O", 0.3283, 0.6822, 0.6472], ["Ga", 0.3897, 0.5183, 0.8405], ["O", 0.5133, 0.0022, 0.9647], ["O", 0.5112, 0.4968, 0.6489], ["Hf", 0.1956, 0.5089, 0.7826], ["Ga", 0.6648, 0.4297, 0.7431], ["O", 0.3258, 0.3408, 0.696], ["Ga", 0.8542, 0.0254, 0.8741], ["O", 0.008, 0.5158, 0.6465], ["Ga", 0.1747, 0.6808, 0.6704], ["O", 0.8351, 0.6847, 0.9625], ["O", 0.9836, 0.3167, 0.9208], ["Ga", 0.0455, 0.2237, 0.8319], ["O", 0.8436, 0.6633, 0.6475], ["O", 0.33, 0.6611, 0.9632], ["O", 0.5187, 0.8308, 0.9155], ["O", 0.579, 0.4592, 0.7775], ["Ga", 0.1675, 0.6633, 0.9468], ["O", 0.826, 0.1512, 0.9634], ["O", 0.1361, 0.8912, 0.8055], ["O", 0.149, 0.8206, 0.6463], ["Ga", 0.1654, 0.8793, 0.7668], ["Ga", 0.9946, 0.1578, 0.9399], ["O", 0.4819, 0.5023, 0.9628], ["Ga", 0.8284, 0.3369, 0.8448], ["O", 0.3298, 0.5191, 0.7466], ["O", 0.2681, 0.0351, 0.7409], ["O", 0.1963, 0.6441, 0.8114], ["O", 0.4113, 0.5827, 0.8018], ["Ga", 0.9934, 0.8286, 0.6696], ["O", 0.9414, 0.2231, 0.8666], ["Hf", 0.014, 0.5593, 0.728], ["O", 0.9958, 0.483, 0.8632], ["Ga", 0.1761, 0.0124, 0.9009], ["O", 0.5562, 0.5031, 0.8465], ["O", 0.1543, 0.319, 0.6474], ["O", 0.8454, 0.1636, 0.6474], ["O", 0.6822, 0.2658, 0.7512], ["Hf", 0.1251, 0.4328, 0.8884], ["Ga", 0.6878, 0.5245, 0.8158], ["Hf", 0.666, 0.5043, 0.888], ["O", 0.333, 0.4986, 0.9136], ["O", 0.9841, 0.9948, 0.9625], ["Ga", 0.991, 0.6383, 0.8864], ["O", 0.8504, 0.5881, 0.7483], ["Ga", 0.2656, 0.7603, 0.8432], ["O", 0.6661, 0.8571, 0.6492], ["Hf", 0.8334, 0.0235, 0.6772], ["O", 0.7895, 0.4303, 0.8106], ["O", 0.6905, 0.8879, 0.8579], ["Hf", 0.4666, 0.1237, 0.877], ["Ga", 0.3365, 0.0097, 0.7024], ["O", 0.1647, 0.309, 0.9636], ["O", 0.8499, 0.2263, 0.8143], ["O", 0.4934, 0.3252, 0.9082], ["Ga", 0.6575, 0.6814, 0.7043], ["O", 0.9979, 0.9013, 0.7542], ["O", 0.5044, 0.9931, 0.6482], ["Ga", 0.8308, 0.7394, 0.7638], ["O", 0.9877, 0.0228, 0.8446], ["O", 0.9933, 0.4179, 0.761], ["Ga", 0.4986, 0.6634, 0.9354], ["O", 0.8176, 0.7204, 0.8049], ["O", 0.6709, 0.3565, 0.6488], ["Ga", 0.1807, 0.1954, 0.6711], ["O", 0.1432, 0.6254, 0.9075], ["O", 0.0261, 0.1329, 0.7024], ["O", 0.8282, 0.4937, 0.9103], ["O", 0.6554, 0.829, 0.9626], ["O", 0.003, 0.6746, 0.6915], ["O", 0.5029, 0.191, 0.6985], ["Ga", 0.8521, 0.8163, 0.9337], ["O", 0.3598, 0.1857, 0.9637], ["O", 0.4349, 0.935, 0.8575], ["O", 0.9926, 0.9928, 0.6472]]}, "definitions": "The barrier for holes is the channel's valence edge less the insulator's, and that for electrons is the insulator's conduction edge less the channel's. By our own rule, the glass's valence edge passes over one filled level for every 20 anions, which in oxides usually puts it 0.2 to 0.7 eV under the highest, and with nitrogen can put it further. Its conduction edge passes over up to as many empty levels that are spread over fewer than ten atoms.", "run_times": ["r²SCAN and HSE06 on the channel's crystal (8 atoms): 8 s on 16 vCPUs (Intel Xeon).", "melt, quench and vibrations of the glass with PET-MAD, 6 runs (117 atoms): 2,492 to 3,789 s each on 4 vCPUs (AMD EPYC).", "r²SCAN relaxation of the glass in the DFT code, 6 runs (117 atoms): 137 to 521 s each on 16 vCPUs (AMD EPYC, Intel Xeon).", "levels of the glass in the DFT code, once with HSE06 and twice with dielectric-dependent PBE0, 6 runs (117 atoms): 489 to 868 s each on 16 vCPUs (AMD EPYC).", "melt and quench of the insulator on the channel with PET-MAD, 10 runs (284 atoms): 675 to 10,077 s each on 16 vCPUs (AMD EPYC, Intel Xeon).", "r²SCAN relaxation of the stack in the DFT code, 10 runs (380 atoms): 184 to 358 s each on 16 vCPUs (AMD EPYC, Intel Xeon)."]}